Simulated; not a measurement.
{"formula": "KNiIO6", "space_group": "P312", "property": "second-order optical susceptibility", "method": {"name": "r²SCAN perturbation theory to third order, for the electrons at low frequency with the ions held", "program": "The DFT code, with our own scripts for the figures over directions", "known_error": "In our tests on 17 crystals with gaps over 1.5 eV in r²SCAN, a main entry was typically 15% from the one measured with infrared light and at worst 3 times it, in NaNO₂, and small entries were far rougher."}, "notes": ["The response has local fields but no excitons, and keeps r²SCAN's own gap, which is about 1.8 eV on its k-mesh, though a mesh can miss the band edges.", "d is half of χ⁽²⁾, in Voigt's notation with x along a and z along c. Symmetry, and Kleinman's at low frequency, gives the entries that aren't listed, and all change sign in the inverted crystal.", "A powder's d is Kurtz and Perry's root mean square over orientations, which ignores phase matching. The largest d is a size, without its sign.", "Miller's ratio is the powder's d over the cube of the mean linear susceptibility.", "A direction in square brackets is a lattice vector's.", "The values leave out spin–orbit coupling.", "The remaining notes are on the crystal's structure and ground state.", "The gap in r²SCAN is typically 20 to 30% too narrow, by our tests."], "values": {"powder_d_pm_per_V": 8.53, "largest_d_with_pump_and_harmonic_polarised_alike_pm_per_V": 12.4, "light_polarised_for_that_d": "along [1 −1 0]", "d_pm_per_V": {"d22": 12.4}, "refractive_indices_for_light_polarised": {"across c": 2.301, "along c": 1.58}, "miller_ratio_pm_per_V": 0.225}, "structure": {"cell": {"a": 4.954, "c": 6.076}, "sites": [["K", "1a", 0, 0, 0], ["Ni", "1d", "1/3", "2/3", 0.5], ["I", "1f", "2/3", "1/3", 0.5], ["O", "6l", 0.0028, 0.3769, 0.6733]], "relaxed_in": "r²SCAN", "starting_structure": "a calculated one from the Materials Project"}, "ground_state": {"method": "r²SCAN", "program": "dft", "energy_above_hull_meV_per_atom": 0, "magnetic_order": "none"}, "run_times": {"this_property": ["r²SCAN DFPT Raman tensors and χ⁽²⁾ with their ground state (9 atoms, 100 k-points, further k-points of its own for the field's response): 48 s on 16 vCPUs (Intel Xeon)."]}}